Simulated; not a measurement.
{"film": "amorphous In–Ga–Zn oxide (In:Ga:Zn = 1:1:2)", "defect": "one added H", "method": "Plane-wave PAW DFT in VASP 6.6.1, with the potentials In_d, Ga_d_GW, Zn, O and H, at 450 eV, in a periodic amorphous cell of about 72 metal atoms, made self-consistent at the one k-point (¼, ¼, ¼). Each run begins with a rough one in PBEsol, which in a charged cell gives a BRMIX warning, as it starts from neutral atoms. Every run is a single point at a structure that r²SCAN relaxed in our DFT code, in a cell that a learned potential had quenched. A defect's structure is a minimum from a search about one site. It needn't be the lowest there, nor its charge the stable one. The cell has one defect for about 100 O, and a uniform background cancels any charge. Its O are matched to the perfect film's by the least movement, which also names any vacant site, and a distance from the defect is from the nearest of that site and its H. r²SCAN and LAK are meta-GGAs, and HSE06 is a screened hybrid. A quadrupole coupling, as NMR sees it, is C_Q = eQV_zz/h, where V_zz is the largest principal value in size of the electric field gradient at the nucleus, with the atoms at rest and no spin. η is that tensor's asymmetry, from 0 to 1, and near 1 the sign of C_Q means little. Q is 2.85783 for ²H, −25.58 for ¹⁷O, 772 for ¹¹⁵In, 107 for ⁷¹Ga and 122 for ⁶⁷Zn, in mb (Pyykkö, Mol. Phys. 116, 1328, 2018), the last good to 8%. The cores are frozen, so their polarisation is left out. The atoms described are any H, any hydroxyl's O, the nearest metal to any H on metal and, where electrons are trapped, the nearby metal or pair of metals whose spheres gain most s electrons in r²SCAN. Beside an H, those must also match the metals that hold the electrons in our DFT code. If that leaves no O or no metal, the most changed one is added, which is that within 4 Å whose 1s level the defect moves most, up or down. In, Ga and Zn count as bonded to O within 2.65, 2.35 and 2.5 Å, and to H within 2.45, 2.2 and 2.25, and H to O within 1.3.", "film's_making": "The film is modelled by 8 cubic, periodic and stoichiometric cells of 162 atoms, with no surface and no hydrogen of their own. A learned potential cooled each from a melt, at 30 K/ps from 1,900 to 700 K, at no pressure. Most compositions were cooled more slowly, but those like this one then tend to crystallise. r²SCAN relaxed the cells to zero pressure, though a cube keeps a shear stress of about 1 GPa, and aged them: it put a vacancy (neutral, and +2) or a proton at each O, or a hydride beside each metal atom, relaxed, undid that and relaxed again, and kept any form that was over 0.04 eV lower with no O–O or metal–metal bond. A wider search can still find lower ones. A sputtered or ALD film isn't made so, and its structure may differ.", "known_errors": "Against PySCF's r²SCAN with all electrons in 11 small molecules, the gradients at In, Ga and Zn were on average 10 to 12% too small with the usual potentials, and 2 to 4% with semicore ones, which free the next s and p shells. With either they were about 4% too small at O, and 3% too large at H. In four cells of amorphous InGaZnO₄, semicore potentials raised In's by 10%, Ga's by 9% and Zn's by 4%. No value here is corrected for that. In five defects' cells with the usual potentials, a cutoff of 600 eV or four k-points moved an element's in r²SCAN by under 1% on average. No larger cell was tried, and no second code has repeated a film.", "lab_check": "Against seven measured couplings of Zn, Ga and O in crystalline oxides and hydroxides, r²SCAN's median miss was 20%, which misses our bar of 15%, LAK's 20% and HSE06's 18%. r²SCAN's were 20 to 26% too small at three Ga, 43% at the one Zn, and up to 17% too large at three O. With semicore potentials, which we tried afterwards, its median miss was 18%. We found none at In or H, or in a film.", "series": "Quadrupole couplings: added H atoms in amorphous In–Ga–Zn oxide (In:Ga:Zn = 1:1:2)", "cell": {"name": "cell 4, site 83", "atoms_with_no_defect": "In18 Ga18 Zn36 O90", "side_Å": 12.73, "film's_density_g/cm³": 5.67}, "charge": "−1", "hydrogen_is": "a hydroxyl", "atoms_within_4_Å_of_the_defect_or_described_below,_by_their_numbers_in_this_cell,_xyz_in_Å": "H 162: 0.00 0.00 0.00; O 119: 0.73 -0.28 -0.56; Ga 23: 2.37 0.06 0.31; O 78: -1.04 -2.39 0.15; O 88: 1.80 1.66 0.95; In 10: 0.26 -2.15 -1.50; O 151: -1.86 1.94 0.00; O 83: -1.69 -0.32 -2.15; Zn 64: 1.24 2.49 -0.75; Ga 25: -2.79 0.74 -1.08; O 93: 0.53 1.91 -2.58; Ga 30: -0.36 0.45 -3.22; Ga 21: -2.68 -1.89 0.73; O 80: 2.91 -1.02 1.67; Ga 33: -1.89 2.54 1.70; O 131: -2.47 -1.12 2.40; O 75: -0.39 2.33 2.80; O 120: -3.64 -0.57 -0.11; O 157: 0.73 -1.06 -3.48; O 132: 3.65 -0.31 -0.94; In 12: 2.35 -3.93 -2.05", "about_this_form": ["A wider search in r²SCAN has since found a lower form at this site and charge.", "Its H is bonded as at charge +1, and metals nearby trap the two further electrons. Except in Ga-rich films with no In, such forms nearly always lie over their site's form at +1 in HSE06, even with the Fermi level at the conduction edge.", "The film doesn't go back once this defect is undone, so its changes include a lasting rearrangement."], "nuclei": [{"nucleus": "²H of atom 162", "is": "a hydroxyl's H", "neighbours_(and_how_many_O_each_metal_has)": "nearest O at 0.966 and 2.61 Å; its O has Ga at 1.88 Å (4 O), In at 2.15 Å (4 O)", "C_Q_MHz": {"r²SCAN": 0.299, "LAK": 0.299, "HSE06": 0.301}, "η": {"r²SCAN": 0.07, "LAK": 0.07, "HSE06": 0.07}}, {"nucleus": "¹⁷O of atom 119", "is": "a hydroxyl's O", "neighbours_(and_how_many_O_each_metal_has)": "Ga at 1.88 Å (4 O), In at 2.15 Å (4 O); H at 0.966 Å", "from_the_defect_Å": 0.97, "in_the_perfect_film": "Ga at 1.90 Å (4 O), In at 2.09 Å (6 O), In at 2.09 Å (5 O)", "moved_from_there_Å": 2.25, "in_the_perfect_film_in_r²SCAN": {"C_Q_MHz": 5.18, "η": 0.56}, "C_Q_MHz": {"r²SCAN": -7.0, "LAK": -7.25, "HSE06": -6.98}, "η": {"r²SCAN": 0.75, "LAK": 0.66, "HSE06": 0.79}}, {"nucleus": "¹¹⁵In of atom 10", "is": "a metal with a share of the trapped electrons", "neighbours": "O at 2.10, 2.15, 2.19 and 2.31 Å; nearest metal In at 2.80 Å", "from_the_defect_Å": 2.64, "in_the_perfect_film": "O at 2.06, 2.09, 2.20, 2.21, 2.28 and 2.29 Å; nearest metal Ga at 2.90 Å", "moved_from_there_Å": 0.73, "s_electrons_gained_in_r²SCAN": 0.12, "in_the_perfect_film_in_r²SCAN": {"C_Q_MHz": 165, "η": 0.29}, "C_Q_MHz": {"r²SCAN": -187, "LAK": -198, "HSE06": -202}, "η": {"r²SCAN": 0.85, "LAK": 0.77, "HSE06": 0.81}}, {"nucleus": "¹¹⁵In of atom 12", "is": "a metal with a share of the trapped electrons", "neighbours": "O at 2.14, 2.15, 2.29 and 2.31 Å; nearest metal In at 2.80 Å", "from_the_defect_Å": 5.02, "in_the_perfect_film": "O at 2.04, 2.09, 2.11, 2.23 and 2.30 Å; nearest metal Zn at 3.06 Å", "moved_from_there_Å": 0.23, "s_electrons_gained_in_r²SCAN": 0.11, "in_the_perfect_film_in_r²SCAN": {"C_Q_MHz": 322, "η": 0.8}, "C_Q_MHz": {"r²SCAN": 322, "LAK": 325, "HSE06": 341}, "η": {"r²SCAN": 0.28, "LAK": 0.31, "HSE06": 0.28}}], "other_atoms_within_4_Å": {"columns": "the atom (and its neighbours), its distance from the defect in Å, C_Q in MHz in the perfect film in r²SCAN, the same here in r²SCAN, LAK and HSE06, and η here in r²SCAN", "rows": ["Ga 23 (4 O) 2.39 20.7 19.1 19.1 20.1 0.93", "O 78 (InGaZn) 2.61 4.67 4.60 4.19 4.84 0.93", "O 88 (InGaZn) 2.63 5.44 5.97 5.53 6.16 0.22", "O 151 (Ga2Zn) 2.69 -4.68 -4.79 -4.46 -5.00 0.26", "O 83 (Ga2Zn, was InGa2Zn) 2.76 -2.46 4.41 4.14 4.54 0.40", "Zn 64 (4 O) 2.89 -24.5 16.6 17.0 17.0 0.49", "Ga 25 (4 O) 3.08 -13.3 -11.4 -11.3 -12.0 0.62", "O 93 (InGaZn, was InGaZn2) 3.25 3.19 4.31 4.05 4.50 0.99", "Ga 30 (4 O) 3.28 17.2 -12.9 -12.9 -13.4 0.45", "Ga 21 (4 O) 3.36 6.7 -7.7 -7.8 -8.2 0.90", "O 80 (GaZn2) 3.51 5.24 4.14 3.80 4.32 0.26", "Ga 33 (4 O) 3.60 20.4 -19.4 -19.4 -20.4 0.94", "O 131 (InGaZn) 3.62 4.01 4.24 3.92 4.41 0.15", "O 75 (InGa2) 3.66 5.55 5.52 5.06 5.79 0.30", "O 120 (InGa2) 3.69 6.14 5.98 5.64 6.19 0.41", "O 157 (In2GaZn) 3.71 -4.03 -3.22 -3.01 -3.45 0.97", "O 132 (InGaZn) 3.78 5.03 4.53 4.14 4.77 0.20"]}, "run_times": ["r²SCAN ground state, with core levels and field gradients, in VASP, 2 runs (162 to 163 atoms): 636 to 717 s each on 16 vCPUs (AMD EPYC, Intel Xeon).", "LAK ground state, with core levels and field gradients, in VASP (163 atoms): 494 s on 16 vCPUs (AMD EPYC).", "HSE06 ground state, with core levels and field gradients, in VASP (163 atoms): 3,104 s on 16 vCPUs (AMD EPYC)."]}